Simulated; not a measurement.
{"formula": "CaB2S3O13", "space_group": "P2_1/m", "property": "Seebeck coefficient against doping and temperature", "of": {"carriers": "electrons"}, "method": {"name": "Boltzmann equation at a constant relaxation time, on HSE06's bands with spin–orbit coupling, as our own script fitted them to its levels and r²SCAN's", "program": "The DFT code and BoltzTraP2 26.3.1", "known_error": "In our only tests with gaps over 1 eV in r²SCAN, on three oxides and TiCoSb, whose gaps reach 2.2 eV, it fell short of all 14 measured coefficients, typically by a third. Our checks add no k-points between the lines that a note describes, so a value can occasionally be off by several times what they show, above all where many bands cross near an edge, as in a supercell."}, "notes": ["Each mass is that of one parabolic band with as many electrons and the same conductivity or Seebeck coefficient.", "The values without an axis are for grains of all orientations side by side. In so low a symmetry the axes are the conductivity's principal ones, which are found anew at each doping and temperature.", "While one sign of carrier conducts, the coefficient depends on how the relaxation time changes with energy, and not on its length. The second set of values has scattering in proportion to the density of states, which in doped crystals missed measurements by more, nearly always falling short, and sometimes had the wrong sign.", "Doping only moves the Fermi level in the static crystal's bands, which is crude at 10²¹ per cm³. Phonon drag and polarons are left out, and whether the crystal can be so doped or so heated isn't calculated.", "The remaining notes are on the crystal's structure and ground state.", "The gap in r²SCAN is typically 20 to 30% too narrow, by our tests."], "structure": {"cell": {"a": 4.422, "b": 11.811, "c": 8.576, "beta": 106.45}, "sites": [["Ca", "2e", 0.2092, 0.25, 0.0853], ["B", "4f", 0.1314, 0.1449, 0.6682], ["S", "2e", 0.7895, 0.25, 0.399], ["S", "4f", 0.2931, 0.556, 0.1908], ["O", "2e", 0.1374, 0.25, 0.7479], ["O", "2e", 0.46, 0.25, 0.3888], ["O", "2e", 0.8328, 0.25, 0.2377], ["O", "4f", -0.0042, 0.0526, 0.7457], ["O", "4f", 0.0461, 0.6475, 0.5075], ["O", "4f", 0.2428, 0.6335, 0.0559], ["O", "4f", 0.3585, 0.0587, 0.1558], ["O", "4f", 0.4485, 0.1011, 0.6648]], "relaxed_in": "r²SCAN", "starting_structure": "a guess, made by putting other elements into another crystal's structure, and relaxing or resizing it with learned potentials"}, "values": {"net_doping_per_cm3": [1e+18, 1e+19, 1e+20, 1e+21], "seebeck_coefficient_microvolt_per_K": {"300 K": [-425, -232, -80, null], "600 K": [-520, -324, -151, -14], "900 K": [-578, -381, -195, -45]}, "seebeck_coefficient_with_scattering_by_density_of_states_microvolt_per_K": {"300 K": [-380, -190, -46, null], "600 K": [-469, -274, -110, 47], "900 K": [-528, -331, -152, 14]}, "seebeck_coefficient_by_axis_microvolt_per_K": {"best conducting": {"300 K": [-422, -228, -82, null], "600 K": [-522, -327, -159, -11], "900 K": [-585, -388, -203, -44]}, "second": {"300 K": [-428, -236, -82, null], "600 K": [-523, -327, -152, -20], "900 K": [-580, -383, -196, -48]}, "third": {"300 K": [-427, -234, -75, null], "600 K": [-514, -317, -137, null], "900 K": [-565, -368, -180, null]}}, "conductivity_over_relaxation_time_1e18_per_ohm_m_s": {"300 K": [0.047, 0.47, 4.4, null], "600 K": [0.046, 0.45, 4.4, 29], "900 K": [0.044, 0.43, 4.2, 25]}, "conductivity_over_relaxation_time_by_axis_1e18_per_ohm_m_s": {"best conducting": {"300 K": [0.056, 0.56, 4.9, null], "600 K": [0.053, 0.53, 5.2, 39], "900 K": [0.052, 0.52, 5.2, 33]}, "second": {"300 K": [0.046, 0.46, 4.4, null], "600 K": [0.045, 0.45, 4.5, 30], "900 K": [0.044, 0.43, 4.3, 26]}, "third": {"300 K": [0.04, 0.4, 3.8, null], "600 K": [0.038, 0.38, 3.6, null], "900 K": [0.035, 0.35, 3.3, null]}}, "fermi_level_above_the_conduction_band_bottom_eV": {"300 K": [-0.06, 0.01, 0.12, null], "600 K": [-0.18, -0.06, 0.11, 0.46], "900 K": [-0.32, -0.14, 0.07, 0.4]}, "conductivity_mass_in_electron_masses": {"300 K": [0.6, 0.6, 0.65, null], "600 K": [0.62, 0.62, 0.64, 0.97], "900 K": [0.65, 0.65, 0.67, 1.1]}, "seebeck_mass_in_electron_masses": {"300 K": [0.59, 0.59, 0.6, null], "600 K": [0.62, 0.62, 0.66, 0.23], "900 K": [0.64, 0.64, 0.66, 0.5]}, "highest_power_factor_over_relaxation_time_1e10_W_per_m_K2_s": {"300 K": 4.1, "600 K": 11, "900 K": 17}, "doping_at_that_power_factor_per_cm3": {"300 K": 3e+20, "600 K": 2e+20, "900 K": 2e+20}, "seebeck_coefficient_at_that_power_factor_microvolt_per_K": {"300 K": -55, "600 K": -108, "900 K": -148}, "with_a_coefficient_of_at_least_100_microvolt_per_K": {"highest_power_factor_over_relaxation_time_1e10_W_per_m_K2_s": {"300 K": 3.1}, "doping_at_that_power_factor_per_cm3": {"300 K": 3e+19}, "seebeck_coefficient_at_that_power_factor_microvolt_per_K": {"300 K": -142}}, "gap_of_these_bands_eV": 8.57}, "ground_state": {"method": "r²SCAN", "program": "dft", "energy_above_hull_meV_per_atom": 0, "magnetic_order": "none"}, "notes_on_the_results": {"notes": ["The bands are r²SCAN's, corrected by a fit to HSE06's own levels at 49 k-points. Near the edges the fit misses a point that is left out of it by about 12 meV, on average.", "The bands have a gap of 8.57 eV, against a gap of 7.31 eV in r²SCAN with spin–orbit coupling.", "Within 0.3 eV of their bottom, the conduction bands have minima at Γ (one valley).", "The sums count the calculated bands' states within 1.2 eV of the band edges, with BoltzTraP2's limit on the Fermi function's argument (fd._FD_XMAX) set to 60. For the second set, our script finds the mean squared velocity at each energy in bins of 0.005 meV, on up to eight randomly shifted k-meshes.", "BoltzTraP2 interpolated the bands from 567 k-points that symmetry leaves distinct, and misses further points near the edges by about 1 meV. The crystal's lattice planes lie up to 11.8 Å apart, so each k-point near a band edge was put on a line of 16 across the zone, at right angles to those planes. As a check, the sums were repeated with lines of half as many, and with a Fourier series that is smoother from one line to the next, each time with other random shifts. That changes the given tables of Seebeck coefficients and conductivities by 5% or less, with a coefficient's size taken as at least 86 μV/K and at most 500. Any that it changes by over 5%, or doesn't give, is null, as is an axis's coefficient wherever its conductivity is. So is any mass or power factor that rests on one, or itself changes by over 10%, or whose best doping isn't settled.", "A Seebeck coefficient is also null where the Fermi level would lie over 0.5 eV beyond the gap, which wasn't calculated.", "The highest power factor is sought among the dopings of 10¹⁷ to 10²¹ per cm³ that give the coefficient the carriers' own sign, and leave the Fermi level within 0.5 eV of the gap. At 300 K its coefficient is under 100 μV/K in size, so the carriers' own conduction of heat would leave a poor thermoelectric."]}, "run_times": {"this_property": ["r²SCAN+SOC single point with band energies, 6 runs (38 atoms, 20 k-points): from 45 s (bands at 7 k-points) to 99 s (bands at 37 k-points) on 16 vCPUs (Intel Xeon), summing to 7.1 min.", "Gaussian-process model of a hybrid's correction to the bands, 4 runs: 1 to 2 s each on 4 vCPUs (AMD EPYC), summing to 6 s.", "HSE06+SOC single point with band energies, 7 runs (38 atoms, 12 k-points, bands at 6 k-points, light settings): 2.1 to 3.7 min each on 32 vCPUs (Intel Xeon), summing to 20 min.", "r²SCAN+SOC single point with band energies, 8 runs (38 atoms, 20 k-points): from 2.6 min (bands at 59 k-points) to 7.9 min (bands at 58 k-points) on 16 vCPUs (Intel Xeon), summing to 28 min.", "BoltzTraP2, band interpolation and Boltzmann transport, 3 runs (38 atoms): from 47 s (24 bands, 313 irreducible k-points) to 60 s (25 bands, 567 irreducible k-points) on 4 vCPUs (AMD EPYC), summing to 2.6 min.", "BoltzTraP2, band interpolation and search for valleys (38 atoms, 25 bands, 108 irreducible k-points): 4 s on 4 vCPUs (AMD EPYC).", "Together these used 20 vCPU-hours."]}}